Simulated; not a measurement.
{"formula": "KTl2PuCl6", "space_group": "P2_1/c", "property": "magnetic ground state among collinear orders", "method": {"name": "r²SCAN+U (U = 1 eV on Pu)", "program": "dft", "known_error": "Our tests don't give its error for the magnetic order of a compound of Np or Pu, and it can choose the wrong order, or give one to a crystal that really has none."}, "notes": ["The moments are spins alone, and a site's is that within a sphere whose radius is about 0.4 of its atom's shortest bond.", "The values with spin–orbit coupling rest on a further run, with no atom moved and the spins started along c. All the others leave it out. A small change in an actinide's spin doesn't show that the coupling matters little.", "The moments on plutonium are the spins alone, without the orbital moment, which opposes the spin and is usually as large or larger. The real moments on plutonium, and their order, may be quite different, or they may vanish. With five 5f electrons plutonium's real moment is about 1 μB at most, and with six it is zero, so a larger spin here doesn't mean a larger real moment.", "This is the lowest state found from six collinear starts.", "With spin–orbit coupling a gap in r²SCAN+U is usually too narrow, so it needn't be nearer the real one than the gap without."], "caution": "Some of these results are doubtful; see the notes after them.", "values": {"magnetic_order": "ferromagnetic", "kind_of_order_is_decided_in_this_method": false, "net_moment_μB_per_formula_unit": 5.0, "magnetisation_T": 0.18, "site_moments_μB": {"Pu": 4.72}, "with_spin_orbit": {"sizes_of_spin_moments_μB": {"Pu": 4.55}, "net_spin_moment_μB_per_formula_unit": 4.85}, "without_it_on_the_same_k_points": {"sizes_of_spin_moments_μB": {"Pu": 4.72}, "net_spin_moment_μB_per_formula_unit": 5.0}}, "structure": {"cell": {"a": 7.412, "b": 8.185, "c": 12.709, "beta": 122.31}, "sites": [["K", "2a", 0, 0, 0], ["Tl", "4e", 0.2074, 0.077, 0.7374], ["Pu", "2d", 0.5, 0, 0.5], ["Cl", "4e", 0.1486, 0.1686, 0.4556], ["Cl", "4e", 0.2575, 0.7193, 0.4243], ["Cl", "4e", 0.3974, 0.0591, 0.2632]], "relaxed_in": "r²SCAN+U (U = 1 eV on Pu)", "starting_structure": "a calculated one from the Alexandria database"}, "ground_state": {"method": "r²SCAN+U", "program": "dft", "energy_above_hull_meV_per_atom": 22}, "notes_on_the_results": {"notes": ["The magnetic order is undecided, since the lowest states are too close to rank with confidence. One of them has opposed spins and no net moment, and the values are for another. The spins lie 7.4 Å or more apart and hardly couple, so they would be paramagnetic at all but the lowest temperatures.", "The electrons with a U may settle in several states, and this is the lowest that a search found in this cell."]}}